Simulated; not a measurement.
{"formula": "PbBiBS4", "space_group": "P2_1", "property": "relaxed structure and formation energy", "method": {"name": "r²SCAN+rVV10", "program": "dft", "known_error": "On crystals of molecules or chains in our tests, it missed measured formation enthalpies by 0.07 eV per atom and volumes by 3% on average. Its competing phases and elements may have used any of our builds. Put on one zero, their energies agreed within 0.13 meV per atom in nine of ten, but about one magnetic run in fifty ended in another state."}, "notes": ["A learned potential took the relaxation's first steps, and DFT finished it. No distortion of lower symmetry was looked for, except any that an order of spins or orbitals brings, so the crystal may be unstable against one.", "The values with spin–orbit coupling rest on a further run, with no atom moved. All the others leave it out. In our tests on four compounds of Pb, formation energies lay 0.12 eV per atom below measured enthalpies on average without the coupling, and 0.03 below with it.", "The hull is built from a list of measured and predicted phases of these elements, in the same method. Most of those were relaxed by a learned potential and then loosely by DFT, which in a few left the potential's cell as it was.", "Without spin–orbit coupling, which lowers free atoms of Tl, Pb, Bi and Po, the cohesive energy is too high.", "A label such as S1 counts that element's sites, in the structure's order.", "Our list of phases has no other structure of this formula, so none was compared.", "The relaxed crystal is itself among the listed phases, one from the Materials Project.", "Without spin–orbit coupling, the gap in r²SCAN+rVV10 of a compound of Pb, Bi or Po can be far wider than the real one, as it is in PbTe and Bi₂Te₃.", "With spin–orbit coupling a gap in r²SCAN+rVV10 is usually too narrow, so it needn't be nearer the real one than the gap without."], "structure": {"cell": {"a": 5.963, "b": 6.268, "c": 9.165, "beta": 107.67}, "sites": [["Pb", "2a", 0.2451, 0, 0.445], ["Bi", "2a", 0.1808, 0.949, 0.8537], ["B", "2a", 0.3424, 0.4386, 0.8051], ["S", "2a", 0.0671, 0.4287, 0.8498], ["S", "2a", 0.1089, 0.431, 0.419], ["S", "2a", 0.4909, 0.1939, 0.7836], ["S", "2a", 0.4923, 0.684, 0.7935]], "relaxed_in": "r²SCAN+rVV10", "before_relaxation": {"source": "a calculated one from the Materials Project", "space_group": "P2_1", "cell": {"a": 6.138, "b": 6.322, "c": 9.407, "beta": 107.66}, "sites": [["Pb", "2a", 0.2335, 0, 0.4443], ["Bi", "2a", 0.1849, 0.9408, 0.85], ["B", "2a", 0.3409, 0.4402, 0.8039], ["S", "2a", 0.0702, 0.4389, 0.8466], ["S", "2a", 0.106, 0.4336, 0.4175], ["S", "2a", 0.4857, 0.1972, 0.7857], ["S", "2a", 0.4882, 0.6829, 0.7893]]}}, "values": {"formation_energy_eV_per_atom": -0.55, "energy_above_hull_meV_per_atom": 8, "cohesive_energy_eV_per_atom": 4.02, "band_gap_eV": 2.17, "gap_is_direct": false, "least_direct_gap_eV": 2.39, "density_g_per_cm3": 5.65, "volume_Å3_per_atom": 23.31, "magnetic_order": "none", "formation_energy_with_spin_orbit_eV_per_atom": -0.478, "band_gap_with_spin_orbit_eV": 1.75, "least_direct_gap_with_spin_orbit_eV": 1.85, "dimensions_of_bonding": 1, "is_polar": true, "nearest_neighbours_Å": {"B–S": 1.8, "Bi–S": 2.57, "Pb–S": 2.79}, "neighbours": {"Pb": "5 S (3 at 2.79 to 2.81 and 2 at 3.24 to 3.26 Å) [1 more S at 3.54 Å]", "Bi": "5 S (3 at 2.57 to 2.67 and 2 at 3.08 to 3.33 Å) [2 more S at 3.47 to 3.55 Å]", "B": "3 S (1 at 1.80 and 2 at 1.81 Å)", "S1": "1 B at 1.81 Å, 1 Pb at 2.81 Å and 2 Bi at 3.08 and 3.33 Å", "S2": "1 Bi at 2.57 Å and 2 Pb at 2.79 and 2.81 Å", "S3 and S4": "1 B at 1.80 to 1.81 Å, 1 Bi at 2.63 to 2.67 Å (B–S–Bi 94 to 98°) and 1 Pb at 3.24 to 3.26 Å"}, "shortest_distances_of_other_pairs_Å": {"Bi–B": 3.29, "Pb–B": 3.58, "Pb–Bi": 3.89}, "lowest_mixture_of_other_formulas": [{"formula": "Pb2B2S5", "space_group": "P4_12_12", "share_of_atoms": 0.643, "formation_energy_eV_per_atom": -0.617, "structure_is_from": "the Materials Project"}, {"formula": "Bi2S3", "space_group": "Pnma", "share_of_atoms": 0.357, "formation_energy_eV_per_atom": -0.454, "structure_is_from": "the Materials Project"}], "energy_above_that_mixture_meV_per_atom": 8}, "notes_on_the_results": {"notes": ["Through its 5 S, Pb shares edges with 2 Bi, and corners with 2 Pb (Pb–S–Pb 110°), 2 Bi and 3 B. Through its 5 S, Bi shares edges with 2 Pb and 2 B, and corners with 2 Pb and 2 Bi (Bi–S–Bi 156°). Through its 3 S, B shares edges with 2 Bi, and corners with 3 Pb.", "The strongest bonds, judged by their lengths, form chains, and the shortest contact between those is Pb–S at 3.26 Å.", "The formation energy is relative to fcc Pb, rhombohedral Bi, α-rhombohedral B and orthorhombic S₈.", "No moments survive from a start with parallel spins.", "The band gap is indirect, from the zone-boundary point k = (0.5, 0, 0) to a point near k = (0.13, 0, −0.2). The least direct gap lies at a point near k = (0.4, 0, −0.3). Here k is in the reciprocal axes of the conventional cell."]}, "run_times": {"relaxation_and_ground_state": ["The learned potential PET-MAD, first guess at the structure, which DFT may not use (14 atoms): 11 s on 4 vCPUs (Intel Xeon).", "r²SCAN+rVV10 single point, 2 runs (14 atoms, 24 k-points): 12 s and 32 s (spin-polarised) on 4 vCPUs (Intel Xeon).", "r²SCAN+rVV10 relaxation, 2 runs (14 atoms): 19 s (120 k-points, 2 steps) and 29 s (24 k-points, 10 steps) on 16 vCPUs (Intel Xeon).", "r²SCAN+rVV10 single point with band energies, 3 runs (14 atoms, 30 k-points): from 16 s (bands at 35 k-points) to 27 s (bands at 55 k-points) on 16 vCPUs (Intel Xeon), summing to 62 s.", "r²SCAN+rVV10+SOC single point with band energies, 2 runs (14 atoms, 24 k-points): 18 s (bands at 16 k-points) and 20 s (with a search for the band edges over many further k-points) on 16 vCPUs (Intel Xeon).", "Together these used 43 vCPU-minutes."]}}